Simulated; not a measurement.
{"formula": "Bi2MnCl8", "space_group": "C2/m", "property": "refractive index and optical absorption", "method": {"name": "r²SCAN+U+rVV10 by independent particles, moved to HSE06's gap, without excitons, local fields, phonons or spin–orbit coupling", "program": "dft", "known_error": "We have no test on magnets, and in our tests on 54 other crystals with direct gaps over 1.2 eV, it missed the refractive index measured below the gap by 3% on average."}, "notes": ["The onsets share the error of HSE06's gap. In our tests on 44 magnetic insulators of 3d metals, HSE06 missed the measured gap, mostly an edge of absorption, by 0.7 eV on average, and was usually too wide.", "Coordinates of k are in the reciprocal axes of the conventional cell.", "The remaining notes are on the crystal's structure and ground state.", "In our tests on five chlorides and bromides, the gap in r²SCAN with a U was up to 1.5 eV too narrow.", "With spin–orbit coupling a gap in r²SCAN+U+rVV10 is usually too narrow, so it needn't be nearer the real one than the gap without.", "r²SCAN+U+rVV10 can choose the wrong magnetic order, or give one to a crystal that really has none."], "caution": "Some of these results are doubtful; see the notes after them.", "values": {"refractive_index_at_long_wavelengths": 2.14, "electronic_permittivity": 4.58, "refractive_index_at_589_nm": 2.22, "refractive_index_at_589_nm_by_polarisation": {"at 30° from c": 2.13, "at 34° from a": 2.25, "along b": 2.28}, "birefringence_at_long_wavelengths": 0.133, "birefringence_at_589_nm": 0.149, "abbe_number": 19, "onset_of_direct_absorption_at_1_per_μm_eV": 3.54, "onset_above_band_gap_eV": 0.07, "onset_of_direct_absorption_at_10_per_μm_eV": 4.82, "direct_absorption_at_589_nm_per_μm": 0, "efficiency_of_an_ideal_solar_cell_0.5_μm_thick_by_direct_absorption_percent": 0.9}, "structure": {"cell": {"a": 19.57, "b": 3.89, "c": 7.309, "beta": 94.72}, "sites": [["Bi", "4i", 0.3447, 0, 0.6703], ["Mn", "2a", 0, 0, 0], ["Cl", "4i", 0.1029, 0, 0.5301], ["Cl", "4i", 0.129, 0, 0.0319], ["Cl", "4i", 0.2642, 0, 0.3157], ["Cl", "4i", 0.5087, 0, 0.2296]], "relaxed_in": "r²SCAN+U+rVV10 (U = 1.7 eV on Mn)", "starting_structure": "a calculated one from the Alexandria database"}, "ground_state": {"method": "r²SCAN+U+rVV10", "program": "dft", "energy_above_hull_meV_per_atom": 15, "magnetic_order": "ferromagnetic", "kind_of_order_is_decided_in_this_method": false}, "notes_on_the_results": {"notes": ["Every transition is moved up by 0.69 eV, which makes the least direct gap 3.50 eV, as in HSE06. The band gap in HSE06 is 3.47 eV, and without phonons nothing is absorbed between the two.", "The transition across r²SCAN+U+rVV10's least direct gap, at the zone-boundary point k = (1, 0, −0.5), is allowed: its Kane energy 2|p|²/m is 1.01 eV, as a mean over polarisations. That is summed over the 2 transitions within about 0.03 eV of the lowest.", "Some polarisation reaches 1 per μm at 3.51 eV, and at 4.26 eV all of them do, a spread of 0.75 eV. The first polarisation lies at 46° from c and the last along b, 90° apart.", "Up to 11 eV, the mean ε₂, smoothed by 0.1 eV, has a peak of 13 at 6.1 eV.", "In a magnet one shift for all transitions is crude, and those within an ion's own shell, which colour many such crystals, are missing. Local fields would lower the index and the absorption most for light polarised perpendicular to its layers. In our tests on four layered semiconductors, that index less the one within the layers was 0.2 to 0.6 too high, so a large birefringence may be half the real one, and a small one many times too small or of the wrong sign. If p, d or f levels of Bi form a band edge, spin–orbit coupling mixes them, which can shrink the spread between polarisations.", "Spin–orbit coupling, which is left out, narrows the band gap by an estimated 0.80 eV, and may move the onsets by as much. The Abbe number would be lower, with the edge so near to blue light. A solar cell's efficiency could be far from this one.", "The remaining notes are on the crystal's structure and ground state.", "The crystal's relaxation moved far from the starting structure.", "The magnetic order is undecided, since the lowest states are too close to rank with confidence."]}, "run_times": {"this_property": ["HSE06 single point with band energies (11 atoms, 36 k-points, bands at 5 k-points, spin-polarised): 42 s on 16 vCPUs (Intel Xeon).", "r²SCAN+U+rVV10 single point with independent-particle optics (11 atoms, 144 k-points, 72-point k-mesh for the optics, 109 bands, k·p interpolation between the k-points, spin-polarised): 69 s on 16 vCPUs (Intel Xeon).", "r²SCAN+U+rVV10 single point with independent-particle optics (11 atoms, 144 k-points, 1 k-point for the optics, 28 empty bands, spin-polarised): 39 s on 16 vCPUs (Intel Xeon).", "Together these used 40 vCPU-minutes."]}}